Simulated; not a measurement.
{"formula": "KCuS", "space_group": "Pnma", "property": "self-trapping of a carrier as a small polaron", "of": {"carrier": "electron"}, "method": {"name": "r²SCAN+rVV10 supercell at one k-point, searched from several distortions in PBEsol, with the carrier's self-interaction avoided by taking its energy from an orbital of the distorted, neutral cell and its forces from a run with a twentieth of it", "program": "VASP 6.6.1, with our DFT code for the permittivities", "known_error": "In 34 cases in oxides and halides, of which only three were free holes, it agreed with measurement on whether a carrier traps itself."}, "notes": ["A starting distortion around a single atom was calculated for Cu and K, and for no other element.", "The remaining notes are on the crystal's structure and ground state.", "A real form can lie above another if it is made at high pressure or temperature. DFT can also misrank two forms, as r²SCAN puts rutile above anatase, and hcp Co above bcc.", "r²SCAN+rVV10 puts Cu's and Ag's filled d levels too high, so such a compound's gap is typically 0.6 to 1.1 eV too narrow, and can close."], "values": {"trapping_energy_eV": 0.0}, "structure": {"cell": {"a": 10.629, "b": 5.224, "c": 6.179}, "sites": [["K", "4c", 0.1556, 0.25, 0.4791], ["Cu", "4a", 0, 0, 0], ["S", "4c", 0.4114, 0.25, 0.7278]], "relaxed_in": "r²SCAN+rVV10", "starting_structure": "a calculated one from the Materials Project"}, "ground_state": {"method": "r²SCAN+rVV10", "program": "our DFT code", "energy_above_hull_meV_per_atom": 24, "magnetic_order": "none"}, "notes_on_the_results": {"notes": ["The supercell has 48 atoms, and its images lie 12.1 Å apart. In that cell, at one mean-value k-point, away from Γ, VASP relaxed three starting distortions with PBEsol, in which none bound the electron, and then the likeliest of them with r²SCAN+rVV10. In r²SCAN+rVV10, at that k-point, the undistorted cell's lowest empty orbital is 65% on Cu and 30% on K, counting only what lies within spheres about the atoms, which would miss much of it if it is s-like.", "No self-trapped electron was found. From the likeliest starting structure it spread too far to count as localised in both functionals, even when the forces that it exerts on the atoms were artificially increased. So the trapping energy is given as 0. A large polaron, wider than the cell, isn't ruled out.", "The remaining notes are on the crystal's structure and ground state.", "Another structure of this formula, one from Alexandria in space group Cmcm, lies 12 meV per atom below the crystal."]}, "run_times": {"this_property": ["Our DFT code, r²SCAN single point, 2 runs (12 atoms): 11 s (36 k-points) and 14 s (108 k-points) on 4 vCPUs (AMD EPYC).", "Our DFT code, r²SCAN single point with band energies (12 atoms, 36 k-points, bands at 67 k-points): 7 s on 16 vCPUs (AMD EPYC).", "Our DFT code, r²SCAN single point with band energies (12 atoms, 36 k-points, bands at 15 k-points): 12 s on 4 vCPUs (AMD EPYC).", "Our DFT code, r²SCAN DFPT Γ-point phonons, permittivity and Born charges with their ground state (12 atoms, 48 k-points, further k-points of its own for the field's response): 76 s on 16 vCPUs (AMD EPYC)."]}}